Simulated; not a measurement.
{"title": "The residual resistivity of NiSi (MnP type) with Pt on sites of Ni, 3.1 for each 100 of all its sites, which is 6% of its Ni sites", "composition, at.%": {"Ni": 46.9, "Si": 50.0, "Pt": 3.1}, "the perfect crystal": "NiSi (MnP type), Pnma (62)", "series": ["The residual resistivity of NiSi (MnP type) with Pt on sites of Ni", "The residual resistivity of NiSi (MnP type) with defects, about 3 for each 100 of all the crystal's sites", "The residual resistivity of silicides with Pt on sites of the other element, about 3 for each 100 of all the crystal's sites"], "method": "The Kubo–Greenwood formula, summed by our own script on the levels and velocities of plane-wave PAW DFT in VASP 6.6.1, in r²SCAN, PBEsol and LDA, all on structures that PBEsol relaxed at 400 eV on 2×2×2 k-points. Each method has one self-consistent run on each cell, on 8 other inequivalent k-points, at 400 eV, with a Gaussian smearing of 0.1 eV and the PBE PAW datasets Si, Ni and Pt. These cells have no spin, since PBEsol, begun with parallel moments, had kept none over 0.15 μB by the end of its relaxation, though its iterations can lose weak ones. A periodic cell conducts perfectly by itself, so each one's conductivity, as a mean over directions, was summed with an added scattering rate η of 0.1 to 0.5 eV (a Lorentzian's half width), and fitted to 1/(ρ + aη) + cη. The result is the cells' mean ρ, and the extrapolation is our own. The atoms are at rest, so it leaves out phonons, as well as grain boundaries, surfaces, spin–orbit coupling and localisation beyond the cell.", "structures found by": "Three supercells of different shapes each had 96 Ni and 96 Si sites. In each, 6 random Ni atoms were replaced by Pt. Each cell was shaken and relaxed on the learned potential PET-MAD, and PBEsol then relaxed its atoms and its cell. The disorder is frozen in, and wasn't annealed. We didn't calculate whether the crystal would hold so much, or would hold it in this form, so a real film may instead have other defects, clusters or a second phase.", "our tests": "We compared about 680 of our results with about 3 defects for each 100 sites, in PBEsol, with the dilute limit by another method and program, which they needn't match exactly. In hosts with ample carriers, about 530 defects with no spin gave a median of 0.99 times that limit, with four fifths between 0.78 and 1.22 times, and all between 0.3 and 2.5. Another 70 weak scatterers, whose limit is under 5 µΩ·cm, gave 0.8 to 2.3 times, and 34 that were run with spin 0.2 to 1.9. In semimetals and other hosts with few carriers, 46 gave 0.1 to 3.3 times. That leaves out the cases that we call unresolved and ten whose guests lay in another place, and no larger amount was compared. The functionals share these errors, so their spread is no bound on them.", "lab check": "This method narrowly passed its lab check on crystals. r²SCAN (or PBEsol, for three with moments) was off by a factor of 1.32 on average, where our limit for passing is 1.35, against the measured residual resistivities of 21 crystals with 2 to 26% of vacancies or solutes. It gave 0.6 to 1.3 times the measured value, but 3.5 times for one nitride whose perfect crystal is unstable. It put in the right order all ten pairs that differ only in amount, and whose measured values differ by over 20%. None had interstitials or exchanged atoms, and none was of NiAl, TiN, Ru, Mo, Rh or Ir.", "doubts": ["The perfect crystal should give zero, but gives 0.92 µΩ·cm in r²SCAN, 0.95 µΩ·cm in PBEsol and 0.94 µΩ·cm in LDA, as the fit can take low transitions between a crystal's own bands for scattering. This value may be too high by about as much.", "Some of these results are doubtful; see the notes after them."], "the methods' range, as % of their mean": 1, "each element's rough share of the states at the Fermi level within the atoms' spheres, in r²SCAN, %": {"Ni": 78, "Si": 19, "Pt": 3}, "the first cell": {"vectors, Å": [[-0.005, 6.74, -11.146], [-10.264, -6.734, -5.575], [-10.26, 6.736, 5.566]], "atoms, Å": [["Si", -14.46, 0.83, -5.08], ["Si", -13.74, 2.53, -2.31], ["Si", -11.18, 2.53, -0.5], ["Si", -11.91, 0.84, -3.27], ["Si", -14.46, 0.84, 0.45], ["Si", -13.7, 9.22, -7.94], ["Si", -11.2, 9.27, -6.07], ["Si", -11.91, 7.58, -8.87], ["Si", -14.46, 4.21, -10.68], ["Si", -13.74, 5.88, -7.9], ["Si", -11.21, 5.9, -6.06], ["Si", -11.94, 4.22, -8.84], ["Si", -14.45, 4.19, -5.08], ["Si", -13.72, 5.88, -2.3], ["Si", -11.18, 5.89, -0.47], ["Si", -11.91, 4.2, -3.26], ["Si", -14.47, 4.21, 0.45], ["Si", -3.42, -0.79, -2.35], ["Si", -11.2, 12.64, -6.08], ["Si", -11.91, 4.21, 2.28], ["Si", -14.43, 7.57, -5.08], ["Si", -3.46, 2.52, -7.86], ["Si", -11.19, 9.25, -0.48], ["Si", -11.91, 7.58, -3.26], ["Si", -9.36, -2.52, -5.12], ["Si", -8.64, -0.82, -2.34], ["Si", -6.06, 5.98, -11.56], ["Si", -6.84, -2.53, -3.35], ["Si", -9.46, 0.82, -10.64], ["Si", -8.68, 2.53, -7.77], ["Si", -5.98, 2.53, -6.13], ["Si", -6.76, 0.77, -8.76], ["Si", -9.41, 0.8, -5.12], ["Si", -8.66, 2.54, -2.21], ["Si", -6.05, 2.54, -0.5], ["Si", -6.75, 0.76, -3.21], ["Si", -9.36, 0.84, 0.48], ["Si", -8.65, 9.35, -7.95], ["Si", -6.0, 9.3, -6.03], ["Si", -6.74, 7.6, -8.93], ["Si", -9.42, 4.25, -10.73], ["Si", -8.67, 5.83, -7.94], ["Si", -6.0, 5.88, -5.99], ["Si", -6.73, 4.33, -8.76], ["Si", -9.4, 4.26, -5.12], ["Si", -8.63, 5.89, -2.31], ["Si", -6.04, 5.9, -0.46], ["Si", -6.74, 4.29, -3.2], ["Si", -9.35, 4.23, 0.47], ["Si", -8.62, 5.9, 3.26], ["Si", -16.3, 5.9, -11.66], ["Si", -6.77, 4.21, 2.3], ["Si", -9.43, 7.58, -5.04], ["Si", -8.65, 9.17, -2.38], ["Si", -16.26, 2.48, -6.01], ["Si", -6.76, 7.59, -3.25], ["Si", -9.34, 7.58, 0.48], ["Si", -18.88, 2.52, -2.31], ["Si", -16.31, 2.53, -0.51], ["Si", -17.03, 0.83, -3.26], ["Si", -9.35, 10.94, -5.13], ["Si", -18.94, 5.87, -8.02], ["Si", -16.23, 5.88, -5.98], ["Si", -16.99, 4.22, -8.94], ["Si", -4.2, 0.84, -5.1], ["Si", -3.48, 2.53, -2.31], ["Si", -11.19, -4.21, -6.07], ["Si", -1.64, 0.85, -3.27], ["Si", -4.19, 0.86, 0.47], ["Si", -13.76, 2.53, -13.47], ["Si", -11.2, 2.54, -11.63], ["Si", -11.92, 0.87, -14.42], ["Si", -4.14, 4.23, -10.56], ["Si", -3.46, 5.92, -7.87], ["Si", -11.22, -0.84, -11.63], ["Si", -1.67, 4.22, -8.84], ["Si", -4.18, 4.21, -5.07], ["Si", -13.73, -0.83, -7.87], ["Si", -11.21, -0.86, -6.07], ["Si", -11.92, -2.53, -8.84], ["Si", -14.47, -2.52, -5.1], ["Si", -13.75, -0.84, -2.31], ["Si", -11.21, 5.9, -11.65], ["Si", -11.93, -2.53, -3.28], ["Si", -14.46, 0.85, -10.67], ["Si", -13.75, 2.52, -7.88], ["Si", -11.2, 2.53, -6.05], ["Si", -11.93, 0.86, -8.83], ["Si", -9.36, -5.89, -5.11], ["Si", -8.66, 2.61, -13.53], ["Si", -5.93, 2.47, -11.58], ["Si", -16.99, 7.57, -8.96], ["Si", -9.42, -2.53, -10.6], ["Si", -8.64, -0.85, -7.88], ["Si", -6.05, -0.85, -6.04], ["Si", -17.04, 4.2, -3.25], ["Ni", -15.34, 0.85, -1.75], ["Ni", -12.87, 2.52, -4.52], ["Ni", -10.33, 2.53, -3.83], ["Ni", -12.78, 0.85, -1.06], ["Ni", -15.31, 7.53, -7.35], ["Ni", -12.87, 2.53, 1.02], ["Ni", -10.32, 2.54, 1.71], ["Ni", -12.78, 7.58, -6.63], ["Ni", -15.33, 4.21, -7.32], ["Ni", -12.88, 5.9, -10.11], ["Ni", -10.35, 5.89, -9.43], ["Ni", -12.79, 4.2, -6.62], ["Ni", -15.34, 4.22, -1.75], ["Ni", -12.87, 5.89, -4.52], ["Ni", -10.33, 5.88, -3.82], ["Ni", -12.77, 4.21, -1.05], ["Ni", -12.86, 5.89, 1.03], ["Ni", -10.3, 5.9, 1.74], ["Ni", -12.77, 10.95, -6.63], ["Ni", -5.05, 0.81, -7.31], ["Ni", -12.87, 9.25, -4.52], ["Ni", -10.34, 9.29, -3.85], ["Ni", -12.77, 7.57, -1.04], ["Ni", -10.25, 4.22, -12.91], ["Ni", -7.77, -0.84, -4.55], ["Ni", -5.16, -0.82, -3.86], ["Ni", -7.7, 4.27, -12.22], ["Ni", -10.24, 0.83, -7.31], ["Ni", -5.13, 2.51, -9.36], ["Ni", -7.66, 0.81, -6.61], ["Ni", -10.23, 0.84, -1.74], ["Ni", -5.14, 2.52, -3.83], ["Ni", -7.67, 0.83, -1.03], ["Ni", -10.26, 7.58, -7.33], ["Ni", -7.75, 2.54, 1.02], ["Ni", -5.17, 2.54, 1.72], ["Ni", -10.25, 4.23, -7.31], ["Ni", -7.77, 5.91, -10.11], ["Ni", -5.15, 5.92, -9.39], ["Ni", -7.65, 4.25, -6.61], ["Ni", -10.22, 4.23, -1.74], ["Ni", -7.75, 5.91, -4.5], ["Ni", -5.15, 5.91, -3.82], ["Ni", -7.65, 4.24, -1.03], ["Ni", -10.23, 10.96, -7.33], ["Ni", -7.74, 5.89, 1.05], ["Ni", -15.44, -0.84, -3.83], ["Ni", -7.65, 10.97, -6.63], ["Ni", -10.23, 7.57, -1.74], ["Ni", -7.74, 9.28, -4.53], ["Ni", -15.43, 2.52, -9.41], ["Ni", -7.64, 7.56, -1.04], ["Ni", -10.21, 7.58, 3.82], ["Ni", -18.0, 2.5, -4.5], ["Ni", -15.43, 2.52, -3.82], ["Ni", -17.91, 0.83, -1.06], ["Ni", -10.26, 10.95, -1.75], ["Ni", -18.01, 5.89, -10.16], ["Ni", -15.42, 5.89, -9.44], ["Ni", -5.07, 0.86, -1.73], ["Ni", -2.61, 2.52, -4.52], ["Ni", -10.32, -4.23, -9.39], ["Ni", -2.51, 0.86, -1.05], ["Ni", -5.07, 7.58, -7.33], ["Ni", -12.88, -4.21, -4.54], ["Ni", -10.33, -4.21, -3.86], ["Ni", -12.78, 0.87, -12.2], ["Ni", -5.04, 4.24, -7.3], ["Ni", -2.61, 5.93, -10.1], ["Ni", -10.36, -0.84, -15.03], ["Ni", -2.52, 4.21, -6.62], ["Ni", -5.06, 4.22, -1.73], ["Ni", -12.88, -0.83, -10.09], ["Ni", -10.35, -0.84, -9.39], ["Ni", -12.79, -2.53, -6.62], ["Ni", -15.34, 4.21, -12.9], ["Ni", -12.88, -0.84, -4.53], ["Ni", -10.33, -0.85, -3.84], ["Ni", -12.79, 4.21, -12.21], ["Ni", -15.34, 0.84, -7.31], ["Ni", -12.88, 2.53, -10.1], ["Ni", -10.35, 2.55, -9.39], ["Ni", -12.79, 0.85, -6.62], ["Ni", -10.26, 0.85, -12.9], ["Ni", -7.76, -4.22, -4.57], ["Ni", -15.43, 2.51, 1.69], ["Ni", -10.23, -2.53, -7.32], ["Ni", -7.75, -0.86, -10.06], ["Ni", -15.41, 5.88, -3.82], ["Ni", -7.66, -2.52, -6.62], ["Pt", -5.1, 4.24, -12.89], ["Pt", -7.73, 2.58, -10.04], ["Pt", -7.72, 2.53, -4.51], ["Pt", -7.68, 7.58, -6.64], ["Pt", -17.94, 4.18, -6.63], ["Pt", -7.68, 0.83, -12.24]]}, "notes_on_the_results": {"doubts": ["In r²SCAN, PBEsol and LDA a higher range of η moves the value by over 20%."]}, "run_times": ["relaxations with the learned potential PET-MAD, and not DFT, 4 runs (192 atoms): 35 to 86 s each on 4 vCPUs (AMD EPYC).", "PBEsol test for moments, in VASP, 4 runs (192 atoms): 840 to 1,563 s each on 32 vCPUs (AMD EPYC, Intel Xeon).", "PBEsol relaxation, in VASP, 5 runs (192 atoms): 349 to 5,080 s each on 32 vCPUs (AMD EPYC).", "r²SCAN single point with optical matrix elements, in VASP, 6 runs (192 atoms): 1,381 to 3,150 s each on 32 vCPUs (AMD EPYC, Intel Xeon).", "PBEsol single point with optical matrix elements, in VASP, 6 runs (192 atoms): 1,241 to 2,370 s each on 32 vCPUs (AMD EPYC).", "LDA single point with optical matrix elements, in VASP, 6 runs (192 atoms): 884 to 2,021 s each on 32 vCPUs (AMD EPYC, Intel Xeon)."]}